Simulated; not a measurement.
{"fragment": "CH3OH", "formula": "CH4O", "face": "β-Mo₂N(001)", "about": "Part of a network of reactions for the thermal atomic layer deposition of Mo2N on itself. The slab was cut from the crystal at rev-vdW-DF2's lattice (a = 4.244, c = 7.987 Å), and is 10.3 Å thick, with its lowest 67% of atoms held and Mo and N outermost. In rev-vdW-DF2 it had the lowest surface energy of 12 endings with the film's own formula, of 8 low-index faces that aren't polar, each in its smallest cell. In rev-vdW-DF2's tests of this slab with Cl, CO and an adatom, a finer k-mesh than the energies' moved an energy of adsorption by up to 0.03 eV (1.3%), a wider cell (where the site was the same) by 0.01 eV (0.4%), and more held layers by 0.01 eV (0.6%), where the percentages are of those energies' mean size. In rev-vdW-DF2 3.5% of the bulk crystal's phonon modes are imaginary, down to 125i cm⁻¹, so it may distort, though this slab didn't. By that functional's static energies this ending would take up more N wherever the film is stable, so a lone fragment here binds to a face that would probably be partly covered. Vibrations are taken on a rigid slab, so by the reduced mass the stretch of a bond to one of its N, other than H's, can be a quarter or more too low. The film is taken to be this form of the crystal, though it may grow in another, or be amorphous.", "method": "Plane-wave PAW DFT. rev-vdW-DF2 made the structures and vibrations, from starts that learned potentials proposed, and r²SCAN+rVV10, optB88-vdW and RPBE are single points on those structures. optB88-vdW is close kin to rev-vdW-DF2, so their agreement shows little, and RPBE has no dispersion, so it binds large fragments too weakly. A star marks what is adsorbed. Each fragment is alone in its cell on a clean face, where a film that grows is crowded and rough. Energies are electronic, with no zero-point energy unless they say so. The slab is Mo72N36, with its lowest 72 atoms held, in a cell of 1.08 nm² by 27.5 Å, with a dipole correction. Its k-mesh is 2×2 shifted for structures and 3×3 shifted for energies, which are extrapolated from a Gaussian smearing of 0.2 eV. Each energy had a search for lower electronic states. rev-vdW-DF2's also tested for a magnet, and the other methods have spin only where it found one. Free molecules and solids were relaxed in rev-vdW-DF2 too, in cells and meshes of their own, and each method has one cutoff for them and the slab. Atoms count as bonded within 1.22 times the sum of their covalent radii plus 0.1 Å, and hollows of different stacking aren't told apart. Wavenumbers are with the slab held still, so by the reduced mass the stretch of a bond to one of its atoms is too low, by up to about half where that atom is much the lighter.", "search": "The learned potential PET-MAD relaxed 40 starts, which were made by docking it at random sites. It then tried 16 changes to the lowest. Another learned potential relaxed 96 more starts. DFT relaxed 5 of the proposed structures.", "known_errors": ["Against 9 binding energies of H, O and small molecules on Ru, Rh and Ir, derived from measurements, the mean absolute error was 0.33 eV (29% of the mean size) in rev-vdW-DF2, 0.49 (43%) in r²SCAN+rVV10, 0.33 (29%) in optB88-vdW and 0.29 (25%) in RPBE. In rev-vdW-DF2, all of them were too strong. RPBE's error is mostly that of NH₃ and two alkanes, which it binds too weakly or not at all. In rev-vdW-DF2, 7 differences between them of over 0.2 eV (0.61 on average) were 25% off, and 100% had the right sign. So rev-vdW-DF2 missed our pass mark (0.2 eV and 25%, with differences under 50% off and 85% right in sign). Trends between faces are barely tested. No measured case had a halogen, a precursor or a large ligand, or was on Mo or a compound.", "A random 75 early fragments were searched again, about three times as hard and from another seed. In rev-vdW-DF2 that found a state over 0.1 eV lower (3% of a mean formation energy) in 6 of them, by at most 0.8 eV. The larger ones among them had had about 50 to 65 starts on PET-MAD, where later ones have 112."], "adsorption_energy_eV": {"reaction": "CH3OH(g) → CH3OH*", "rev-vdW-DF2": -0.99, "r²SCAN+rVV10": -1.1, "optB88-vdW": -1.02, "RPBE": -0.33, "range": "0.77 eV, 90% of their mean size (0.11 eV without RPBE)", "signs": "agree"}, "formation_energy_eV": {"reaction": "CH4(g) + H2O(g) → CH3OH* + H2(g)", "rev-vdW-DF2": 0.19, "r²SCAN+rVV10": 0.18, "optB88-vdW": 0.13, "RPBE": 0.96, "range": "0.83 eV, 227% of their mean size (0.06 eV without RPBE)", "signs": "agree"}, "desorption": {"about": "Whole, by detailed balance with an ideal gas, assuming that every collision sticks with no barrier, on 15 sites a nm². It may react sooner. The adsorbate's atoms vibrate harmonically on a rigid slab, with imaginary modes and those under 50 cm⁻¹ raised to that, which understates the entropy of what is loosely bound.", "°C": [200, 300, 400], "rev-vdW-DF2_zero_point_change_on_adsorbing_eV": 0.05, "free_energy_of_adsorption_at_10_Pa_eV": {"rev-vdW-DF2": [0.21, 0.45, 0.68], "r²SCAN+rVV10": [0.1, 0.34, 0.57], "optB88-vdW": [0.17, 0.41, 0.64]}, "log10_rate_constant_per_s": {"rev-vdW-DF2": [6.4, 8.1, 9.2], "r²SCAN+rVV10": [5.2, 7.1, 8.3], "optB88-vdW": [6.0, 7.7, 8.9], "range": [1.2, 1.0, 0.9]}, "unbound_at_this_structure_or_too_weakly_bound_for_a_rate_in": ["RPBE"]}, "in_rev-vdW-DF2": {"bonded": "O to 1 Mo", "bonds_to_the_slab_Å": {"O5–Mo(s)": [2.25]}, "own_bonds_Å": {"C1–H2": 1.1, "C1–H3": 1.1, "C1–H4": 1.1, "C1–O5": 1.45, "O5–H6": 0.98}, "bader_charge_e": -0.03, "bader_charges_e": {"C1": 0.44, "H2": 0.04, "H3": 0.03, "H4": 0.02, "O5": -1.1, "H6": 0.55}, "work_function_eV": {"clean": 4.15, "with_it": 3.58}, "d_band_centre_of_the_bonded_atoms_when_clean_eV": -0.35, "largest_move_of_a_slab_atom_Å": 0.05, "wavenumbers_cm-1": "51 67 113 176 184 297 508 960 1038 1132 1290 1410 1430 1447 2936 3013 3041 3486", "structure_Å": "C1 0.00 0.00 2.90; H2 0.97 -0.48 2.73; H3 -0.81 -0.71 2.65; H4 -0.08 0.34 3.94; O5 -0.04 1.15 2.01; H6 -0.89 1.62 2.11; Mo(s) 0.13 0.95 -0.23"}, "run_times": ["a search for a fragment's poses with the learned potential PET-MAD (114 atoms): 260 s on 16 vCPUs (AMD EPYC).", "relaxations with a learned potential, and not DFT (114 atoms): 13 s on one shared H100.", "rev-vdW-DF2 relaxation of a slab, 6 runs (108 to 114 atoms): 56 to 331 s each on 16 vCPUs (AMD EPYC, Intel Xeon).", "rev-vdW-DF2 single point on a slab, with a search for lower electronic states, 3 runs (108 to 114 atoms): 31 to 1,487 s each on 16 vCPUs (AMD EPYC, Intel Xeon).", "r²SCAN+rVV10 single point on a slab, with a search for lower electronic states, 2 runs (108 to 114 atoms): 227 to 257 s each on 16 vCPUs (AMD EPYC).", "optB88-vdW single point on a slab, with a search for lower electronic states, 2 runs (108 to 114 atoms): 95 to 477 s each on 16 vCPUs (Intel Xeon).", "RPBE single point on a slab, with a search for lower electronic states, 2 runs (108 to 114 atoms): 70 to 122 s each on 16 vCPUs (AMD EPYC, Intel Xeon).", "rev-vdW-DF2 force constants of an adsorbate by finite differences in the DFT code (114 atoms): 882 s on 16 vCPUs (AMD EPYC)."]}